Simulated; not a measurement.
{"formula": "Na5MnS4", "space_group": "Pmmn", "property": "band gap", "method": {"name": "HSE06, without phonons or spin–orbit coupling", "program": "dft", "known_error": "In our tests on 44 magnetic insulators of 3d metals, HSE06 missed the measured gap, mostly an edge of absorption, by 0.7 eV on average, and was usually too wide."}, "notes": ["HSE06 can hold up moments and open a false gap in a compound that is really a metal, as many with one d electron or a mixed valence are.", "The remaining notes are on the crystal's structure and ground state.", "r²SCAN can choose the wrong magnetic order, or give one to a crystal that really has none."], "values": {"band_gap_eV": 1.11, "gap_type": "direct", "valence_top_at": "Γ", "conduction_bottom_at": "Γ", "least_direct_gap_eV": 1.11}, "structure": {"origin_choice": 2, "cell": {"a": 8.756, "b": 8.914, "c": 6.206}, "sites": [["Na", "2a", 0.25, 0.25, 0.161], ["Na", "8g", 0.0174, 0.5511, 0.2561], ["Mn", "2b", 0.25, 0.75, 0.7734], ["S", "4e", 0.25, 0.5213, 0.9518], ["S", "4f", 0.5146, 0.25, 0.3976]], "relaxed_in": "r²SCAN", "starting_structure": "a calculated one from the Alexandria database"}, "ground_state": {"method": "r²SCAN", "program": "dft", "energy_above_hull_meV_per_atom": 53, "band_gap_eV": 0.39, "magnetic_order": "ferromagnetic"}, "notes_on_the_results": {"notes": ["Both edges belong to the majority spin."]}, "run_times": {"this_property": ["HSE06 single point with band energies (20 atoms, 16 k-points, bands at 4 k-points, spin-polarised): 76 s on 16 vCPUs (Intel Xeon)."]}}